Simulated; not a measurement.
{"formula": "Cs3CaF7", "space_group": "Cm", "property": "magnetic ground state among collinear orders", "method": {"name": "r²SCAN", "program": "dft", "known_error": "On insulators without a U in our tests, it told rightly whether a magnet has a net moment or is an antiferromagnet in 124 of 135, missed measured ordered moments by 0.4 μB on average, and gave an order to 9 of 22 that really have none. Its competing phases and elements may have used any of our builds. Put on one zero, their energies agreed within 0.13 meV per atom in nine of ten, but about one magnetic run in fifty ended in another state."}, "notes": ["The moments are spins alone, and a site's is that within a sphere whose radius is about 0.4 of its atom's shortest bond.", "A label such as F4 counts that element's sites, in the structure's order.", "Where the moments lie on non-metals, the gap in r²SCAN can be far narrower than a hybrid functional's."], "caution": "Some of these results are doubtful; see the notes after them.", "structure": {"cell": {"a": 9.47, "b": 10.126, "c": 6.974, "beta": 128.24}, "sites": [["Cs", "2a", 0, 0, 0], ["Cs", "4b", 0.0077, 0.2748, 0.5613], ["Ca", "2a", 0.5717, 0, 0.1361], ["F", "2a", 0.3953, 0, 0.244], ["F", "2a", 0.6525, 0, 0.9007], ["F", "2a", 0.8408, 0, 0.4932], ["F", "4b", 0.1099, 0.2709, 0.2124], ["F", "4b", 0.3911, 0.188, 0.8853]], "relaxed_in": "r²SCAN", "starting_structure": "a calculated one from the Alexandria database"}, "values": {"magnetic_order": "antiferromagnetic", "kind_of_order_is_decided_in_this_method": false, "net_moment_μB_per_formula_unit": 0.0, "site_moments_μB": {"F4": [0.47, -0.47], "F5": [0.48, -0.48]}, "list_of_orders": [{"order": "the ground state's order (spins opposed in none of the F4–F5 pairs at 3.79 Å, all of the F5–F5 pairs at 3.81 Å and all of the F4–F5 pairs at 4.53 Å)", "energy_meV_per_magnetic_atom": -0.4}, {"order": "spins opposed in none of the F4–F5 pairs at 3.79 Å, none of the F5–F5 pairs at 3.81 Å and all of the F4–F5 pairs at 4.53 Å", "energy_meV_per_magnetic_atom": -0.4}, {"order": "spins opposed in all of the F4–F5 pairs at 3.79 Å, all of the F5–F5 pairs at 3.81 Å and none of the F4–F5 pairs at 4.53 Å", "energy_meV_per_magnetic_atom": -0.3}, {"order": "parallel spins", "energy_meV_per_magnetic_atom": 0}]}, "ground_state": {"method": "r²SCAN", "program": "dft", "energy_above_hull_meV_per_atom": 91}, "notes_on_the_results": {"notes": ["By their coarse meshes of k-points, the list's energies can be several meV off.", "The lowest orders that were compared lie within 1 meV per magnetic atom of each other, so in this method the crystal would order only below about 10 K, if at all, unless other pairs of spins couple more strongly.", "The magnetic order is undecided, since the lowest states are too close to rank with confidence. One of them has a net moment of 2.0 μB per formula unit, and the values are for another. Spins are parallel out to 3.79 Å, and opposed in all of the F5–F5 pairs at 3.81 Å and in all of the F4–F5 pairs at 4.53 Å.", "This is the lowest state found from 19 collinear starts. The list's distances and energies, per magnetic atom, are from rougher runs with fewer k-points, on the structure relaxed from parallel spins. With the full k-points, and relaxed only where that promised a gain, this state lies 0.3 meV per magnetic atom below parallel spins. Relaxing this order promised next to no gain, so its structure is the one to which the parallel start relaxed. The gap depends on the order: in r²SCAN and on the same k-points, another state, with a net moment of 2.0 μB per formula unit, has a gap that is 0.17 eV narrower. The list leaves out further states, from −0.3 up. The atoms that count as magnetic here are 4/7 of the F."]}}